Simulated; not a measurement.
{"formula": "LiBa3Pu2O9", "space_group": "Cm", "property": "magnetic ground state among collinear orders", "method": {"name": "r²SCAN", "program": "dft", "known_error": "On compounds of Ce, Yb and the actinides in our tests, it told rightly whether a magnet has a net moment or is an antiferromagnet in 29 of 41, and gave moments to 30 of 43 that have no magnetic order."}, "notes": ["The moments are spins alone, and a site's is that within a sphere whose radius is about 0.4 of its atom's shortest bond.", "A label such as Pu1 counts that element's sites, in the structure's order.", "The values with spin–orbit coupling rest on a further run, with no atom moved and the spins started along c. All the others leave it out. A small change in an actinide's spin doesn't show that the coupling matters little.", "A partly filled 5f shell has several states in r²SCAN, and a calculation can end in one that is up to 0.1 eV per atom above the lowest, with another gap and another ranking of the magnetic orders. An order of the 5f electrons can distort a crystal far more here than it really does: in our tests it strained a cubic one by 3.5%.", "The moments on plutonium are the spins alone, without the orbital moment, which opposes the spin and is usually as large or larger. The real moments on plutonium, and their order, may be quite different, or they may vanish.", "r²SCAN puts the filled 5f levels of plutonium too high and the empty ones too low, so the real gap may be much wider than r²SCAN's, as it was by 1.5 to 2 eV in our tests of three dioxides."], "caution": "Some of these results are doubtful; see the notes after them.", "values": {"magnetic_order": "ferrimagnetic", "kind_of_order_is_decided_in_this_method": true, "net_moment_μB_per_formula_unit": 1.0, "magnetisation_T": 0.05, "site_moments_μB": {"Pu1": -1.98, "Pu2": 2.71, "O5": 0.03, "O6": 0.11, "O4": -0.06, "O1": 0.04, "O3": -0.08}, "with_spin_orbit": {"sizes_of_spin_moments_μB": {"Pu": {"from": 1.78, "to": 2.52}}, "net_spin_moment_μB_per_formula_unit": 0.97}, "without_it_on_the_same_k_points": {"sizes_of_spin_moments_μB": {"Pu": {"from": 1.98, "to": 2.71}}, "net_spin_moment_μB_per_formula_unit": 1.0}, "list_of_orders_from_another_structure_or_filling": [{"order": "spins opposed in 1/3 of the Pu1–Pu2 pairs at 4.31 Å and all at 5.96 Å", "energy_meV_per_magnetic_atom": -8.8}, {"order": "spins opposed in 2/3 of the Pu1–Pu2 pairs at 4.31 Å and none at 5.96 Å", "energy_meV_per_magnetic_atom": -7.5}, {"order": "the ground state's order (spins opposed in all of the Pu1–Pu2 pairs at 4.31 Å and all at 5.96 Å)", "energy_meV_per_magnetic_atom": -4.9}, {"order": "parallel spins", "energy_meV_per_magnetic_atom": 0}]}, "structure": {"cell": {"a": 10.408, "b": 5.998, "c": 7.43, "beta": 90.19}, "sites": [["Li", "2a", 0, 0, 0], ["Ba", "2a", 0.0026, 0, 0.4784], ["Ba", "2a", 0.3317, 0, 0.1288], ["Ba", "2a", 0.6655, 0, 0.8349], ["Pu", "2a", 0.3349, 0, 0.6524], ["Pu", "2a", 0.6677, 0, 0.3072], ["O", "2a", 0.1662, 0, 0.7936], ["O", "2a", 0.5137, 0, 0.504], ["O", "2a", 0.8222, 0, 0.1427], ["O", "4b", 0.0798, 0.2551, 0.1593], ["O", "4b", 0.2653, 0.244, 0.4774], ["O", "4b", 0.4049, 0.236, 0.8109]], "relaxed_in": "r²SCAN", "starting_structure": "a calculated one from the Alexandria database"}, "ground_state": {"method": "r²SCAN", "program": "dft", "energy_above_hull_meV_per_atom": 38}, "notes_on_the_results": {"notes": ["By their coarse meshes of k-points, the list's energies can be several meV off.", "The runs in the list of orders had another structure, spin state or filling of the orbitals than the ground state, so their energies don't measure the coupling of its spins.", "The crystal's relaxation began in space group P-3m1 with 15 atoms in the primitive cell, and didn't keep that symmetry.", "Spins are opposed in all of the Pu1–Pu2 pairs at 4.31 Å and in all at 5.96 Å. The pairs that O bridges at over 140° are Pu–O–Pu at 4.31 Å (168 to 173°), all opposed.", "This is the lowest state found from 21 collinear starts. The list's distances and energies, per Pu, are from rougher runs with fewer k-points, on one structure close to the final one. With the two compared states relaxed and with the full k-points, this state lies 3.2 meV per Pu below parallel spins. The order that is lowest in the list has no final run to set against this one, so the pattern of the opposed spins is in doubt. The list leaves out further states, from +0.5 up.", "The starting structure's symmetry leaves electrons in a partly filled degenerate level, so strains that split it were tried too, and led to this state.", "Parallel spins gain 71 meV per Pu on leaving the crystal's symmetry, under which the electrons share a degenerate level's orbitals equally. That comes from filling some of those orbitals rather than others, together with the distortion, and mostly from the filling if the atoms hardly move. The comparison of the orders allows for it.", "Spin–orbit coupling, which the search of orders leaves out, splits an f shell's levels by itself, so the real crystal may gain nothing by distorting."]}}